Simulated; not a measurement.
{"formula": "BaTi2O5", "space_group": "C2", "property": "vacancy", "of": {"defect": "O vacancy", "site": ["O", "4c", 0.035, 0.0162, 0.7093], "charge": 0}, "method": {"name": "r²SCAN supercell, relaxed in a fixed cell", "program": "dft", "known_error": "In 25 pure metals the vacancy's energy was 0.3 eV from the measured one on average and up to 1.1 eV off, and O's in twelve oxides 0.8 eV and up to 1.9; no alloy or metallic compound was checked, and of magnetic compounds only two oxides, whose O vacancies were 0.3 and 0.9 eV too high."}, "notes": ["It is in a supercell of 72 atoms that repeats every 10.3 Å.", "In the compound the chemical potential of O is at most its element's, and wherever it is lower, the vacancy costs less by as much.", "This functional tends to spread electrons that may really be localised, with a distortion and a deep level, and no starting structure was made to localise one.", "Only the neutral defect was calculated, though in a crystal with a gap a charged one may cost less.", "An element's sites are numbered in the order in which the structure lists them.", "The remaining notes are on the crystal's structure and ground state.", "The gap in r²SCAN is typically 20 to 30% too narrow, by our tests."], "caution": "Some of these results are doubtful; see the notes after them.", "structure": {"cell": {"a": 16.902, "b": 3.926, "c": 9.475, "beta": 102.98}, "sites": [["Ba", "2a", 0, 0, 0], ["Ba", "4c", 0.1317, 0.9979, 0.4836], ["Ti", "4c", 0.0387, 0.4714, 0.7095], ["Ti", "4c", 0.1665, 0.5054, 0.1955], ["Ti", "4c", 0.2064, 0.5098, 0.8729], ["O", "2b", 0, 0.51, 0.5], ["O", "4c", 0.035, 0.0162, 0.7093], ["O", "4c", 0.0577, 0.5111, 0.2111], ["O", "4c", 0.1084, 0.5051, 0.9263], ["O", "4c", 0.1525, 0.5059, 0.6858], ["O", "4c", 0.1753, 0.0065, 0.1627], ["O", "4c", 0.2109, 0.5032, 0.3776], ["O", "4c", 0.2352, 0.0073, 0.8991]], "relaxed_in": "r²SCAN", "starting_structure": "a measured one from the Crystallography Open Database"}, "values": {"formation_energy_with_its_atom_put_in_its_element_eV": 4.56, "the_same_with_no_atom_moved_eV": 6.06, "element_as": "O₂ molecules", "change_of_net_moment_muB": null}, "ground_state": {"method": "r²SCAN", "program": "dft", "energy_above_hull_meV_per_atom": 5, "magnetic_order": "none"}, "notes_on_the_results": {"notes": ["Of the sites that DFT relaxed, the cheapest is O2.", "Relaxing moves the nearest atoms: 2 Ti by 0.10 to 0.36 Å outwards.", "It has a moment of 0.26 μB. This cell's electrons don't divide between the spins in whole numbers, as a lone defect's would, so its moment is unsure. The crystal's gap in r²SCAN is 2.57 eV, and the vacancy leaves 2.0 electrons in the conduction band or near it. Electrons or holes crowd the band of so small a cell, and an estimate of that, 0.19 eV, has been taken off the energy. Even so, the vacancy's energy can lie 0.5 eV from a lone one's.", "A learned potential (PET-OMat) gave DFT its first guesses, and found no other low minimum by pushing the atoms around this vacancy. From the undistorted crystal, DFT reached the same energy. Also relaxed: O7, 0.03 eV higher (its largest move is Ti's 0.58 Å, its shortest new contact is O–Ti at 1.79 Å and its highest filled level lies about 2.8 eV above the valence band); O1, 0.42 eV higher (its largest move is Ti's 0.41 Å and its highest filled level lies about 2.8 eV above the valence band); O4, 0.85 eV higher (its largest move is Ti's 0.40 Å and its highest filled level lies about 2.6 eV above the valence band); O5 from its first guess, 1.13 eV higher; O6, 1.45 eV higher; O5 from the undistorted crystal, 1.47 eV higher. Further sites were relaxed only with that potential, which puts O3 and O8 higher, though it can misrank them."]}, "run_times": {"this_property": ["The learned potential PET-OMat, relaxations of a supercell with a vacancy (71 atoms, 8 defect positions): 62 s on 16 vCPUs (AMD EPYC).", "r²SCAN relaxation in a fixed cell, 22 runs (8 k-points): from 31 s (71 atoms, 6 steps) to 1.8 min (71 atoms, spin-polarised, 6 steps) on 16 vCPUs, summing to 23 min.", "r²SCAN single point, 34 runs: from 15 s (24 atoms, 81 k-points) to 2.7 min (71 atoms, 3×3×3 k-mesh, spin-polarised) on 16 vCPUs, summing to 28 min.", "r²SCAN single point (24 atoms, 24 k-points): 15 s on 4 vCPUs (AMD EPYC).", "Together these used 14 vCPU-hours.", "Its runs, timed or not, include those on the perfect crystal, but not any shared ones behind its element's energy."]}}